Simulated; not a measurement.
{"material": "amorphous SiO₂/largely crystalline HfO₂ with an oxide layer of 75% Tb and 25% Y", "family": "dipole layers between amorphous silica and largely crystalline hafnia", "design": {"dopant": "Tb", "codopant": "Y", "share": 25}, "added_cations_1e14_per_cm2": {"Tb": 5.44, "Y": 1.81}, "method": "Learned potentials made this structure. NEP89 quenched the two films, and PET-MAD relaxed them, and then, with every mass set to 25 u, melted the middle of the stack at 5000 K, held it at 3200 K for 4.5 ps, cooled it to 1400 K in 9 ps and then to 100 K, and relaxed it. r²SCAN in our DFT code at 500 eV (PAW, Γ point, dipole correction) then relaxed it for up to 12 steps, towards 0.12 eV/Å. Atoms tagged 0 stayed where the potentials put them, and those tagged 2 moved as one body. The undoped stacks' and crystalline oxides' values were calculated beforehand in our DFT code, with the same PAW files. A threshold shift is the vacuum step of a blank, which is the same stack with a layer of HfO₂, less this stack's. The learned potential is poor for open 4f shells, so it melted Y in place of Tb, and only the DFT relaxation tells the two apart. There Tb is trivalent, with its 4f electrons held in the core, so their levels are left out of the gap.", "check_against_measurements": "This method missed its check: for six elements, differences between mean shifts were 0.32 V off, where 0.25 was allowed and predicting no change gives 0.44. That supports a large change's direction, and not its size. The other quantities are unchecked. No measured shift was compared for Tb. Measured with Y alone, in other stacks: −0.14 V for 0.1 nm of its oxide, and −0.22 V for 0.7 nm (Zheng et al., IEEE Transactions on Electron Devices, 2022).", "limits": "There is no silicon channel, gate metal or fixed charge, and the layer was put at the interface by hand. The potentials have no explicit long-range electrostatics. PET-MAD's energies favour large dipoles more than r²SCAN's do, so it probably exaggerates differences between layers. The slab's free faces can set its gap. The melt's height is fixed by an assumed volume for each oxide, which the added thickness mostly repeats.", "note": "This is one small glass. Its step scatters from glass to glass by 0.6 to 1.2 V, depending on the layer, so only the mean of many is a prediction. A state's shares are as our DFT code divides it among the atoms, and another division would give other shares.", "caution": "Some of these results are doubtful; see the notes after them.", "zero_of_the_shifts": "The blank only adds HfO₂ to HfO₂, which should shift nothing, yet its vacuum step lies 0.26 ± 0.05 V from that of the stack with no layer, for an unknown cause. So the zero of these shifts is unsure by about that much, and those from the blank were mostly more negative than the measured ones.", "threshold_shift_of_all_cells_V": {"mean": -0.45, "standard_error": 0.07, "cells": 126, "mean_from_the_stack_with_no_layer": -0.193}, "r2SCAN": {"vacuum_step_hafnia_less_silica_eV": -0.558, "slab_gap_eV": 4.502, "highest_filled_state_shares": {"Si": 0.01, "O": 0.94, "Hf": 0.01, "Tb": 0.03, "Y": 0.01}, "lowest_empty_state_shares": {"Si": 0.12, "O": 0.61, "Hf": 0.09, "Tb": 0.1, "Y": 0.08}, "threshold_shift_V": -0.846, "largest_force_left_eV_per_angstrom": 0.307, "dopants": {"Tb": {"effective_coordination_number": 5.17, "oxygen_bond_angstrom": 2.248, "share_of_its_oxygens_on_Si": 0.48, "share_of_its_oxygens_on_Hf": 0.44}, "Y": {"effective_coordination_number": 5.24, "oxygen_bond_angstrom": 2.3, "share_of_its_oxygens_on_Si": 0.4, "share_of_its_oxygens_on_Hf": 0.3}}, "Si_O_Si_bridges": 42, "oxygens_on_one_Si": 12, "O_O_bonds": 0}, "structure_from_the_learned_potentials": {"cell_angstrom": [10.5, 10.5, 29.0], "elements": "Si O Si O O Si Si O Si O O O O Si O Si O O O O Si O Si O O Si Si Si O O O O Si O O Si O O O Si O O O Si O Si O O O O O O O Si Si O O O O O O O Si Si Si O Si O O Si O O O Hf O O O Hf Hf O Hf O O O O O O O O O O Hf O O O Hf O O O Hf O O O O O Hf O O O Hf O Hf O Hf Hf O Hf O O O O O Hf Hf O Hf Hf O O O Hf O Hf Hf O O Hf O O O Hf O Hf Hf O Tb O Tb O O O Tb O O O Y Tb Tb O Tb O O Y O", "tags": "00001100011011111111101000011110101011010100110101001100111000000000110012211121221212212221111111212211222122122122121112221111221221122122211111111111111111111111", "positions_angstrom": [[4.75, 7.036, 8.554], [2.42, 5.132, 5.808], [0.911, 1.338, 6.073], [9.968, 1.146, 5.304], [9.627, 1.18, 13.976], [7.124, 5.494, 9.179], [4.015, 5.354, 6.186], [6.361, 6.863, 8.764], [9.177, 10.267, 5.737], [8.255, 7.13, 12.472], [4.033, 9.38, 11.044], [8.077, 5.046, 7.907], [4.652, 2.193, 11.577], [3.236, 9.947, 9.729], [5.901, 4.665, 9.915], [7.16, 7.862, 13.505], [3.242, 4.375, 9.97], [0.738, 6.769, 12.014], [4.303, 0.456, 8.97], [0.035, 8.679, 9.792], [1.773, 4.706, 9.38], [4.184, 5.686, 7.795], [0.366, 10.176, 10.43], [8.884, 2.545, 8.019], [4.571, 6.675, 5.398], [6.017, 2.934, 6.161], [1.333, 4.062, 6.402], [6.075, 1.531, 11.471], [0.028, 10.138, 12.028], [7.013, 4.939, 12.871], [2.454, 8.632, 9.045], [9.097, 10.41, 7.377], [0.608, 5.19, 12.206], [2.568, 8.235, 5.417], [4.318, 5.1, 12.178], [8.727, 3.839, 7.046], [0.885, 9.738, 14.351], [6.641, 1.269, 9.925], [7.56, 3.459, 5.956], [8.168, 5.542, 11.965], [10.188, 4.301, 6.408], [7.312, 2.102, 12.332], [1.618, 2.688, 5.567], [0.97, 7.788, 8.77], [1.207, 6.214, 9.002], [0.506, 0.545, 13.431], [4.386, 8.223, 7.494], [9.798, 0.726, 9.799], [6.209, 0.022, 7.413], [6.025, 0.031, 12.293], [0.701, 8.116, 7.235], [10.209, 9.089, 5.217], [0.915, 4.352, 10.773], [4.837, 9.368, 12.44], [6.171, 10.5, 5.783], [0.667, 1.459, 7.673], [8.22, 5.61, 10.37], [3.954, 9.499, 13.744], [4.242, 6.776, 10.076], [5.818, 1.536, 5.322], [7.659, 10.104, 5.207], [1.819, 3.884, 7.923], [4.148, 8.184, 5.871], [5.887, 1.155, 8.523], [1.2, 8.951, 5.931], [4.926, 4.071, 5.768], [9.696, 1.158, 8.263], [5.078, 9.391, 5.282], [9.511, 4.836, 12.58], [4.488, 5.22, 10.59], [1.77, 10.483, 5.943], [5.759, 2.565, 7.732], [3.966, 9.325, 17.984], [4.369, 2.483, 23.369], [0.368, 9.486, 21.78], [4.268, 4.248, 20.107], [4.266, 0.756, 19.717], [5.33, 9.448, 19.612], [7.035, 7.733, 22.266], [3.984, 5.87, 18.121], [4.371, 5.982, 23.368], [3.226, 0.734, 23.79], [9.487, 0.701, 20.002], [5.668, 7.731, 23.738], [4.125, 2.753, 18.063], [0.371, 5.985, 21.78], [5.619, 9.485, 21.782], [9.486, 4.365, 19.579], [0.416, 4.233, 23.735], [8.145, 2.483, 21.977], [8.147, 5.983, 21.975], [2.864, 4.226, 18.69], [6.767, 7.764, 20.061], [8.033, 9.186, 13.807], [4.278, 7.672, 19.841], [5.495, 5.97, 19.632], [9.231, 2.335, 18.093], [1.593, 2.555, 18.221], [8.475, 4.233, 23.788], [0.193, 5.965, 19.726], [5.616, 2.484, 21.782], [3.227, 7.734, 23.79], [1.487, 0.727, 20.064], [1.558, 7.714, 20.031], [0.366, 2.482, 21.778], [9.62, 2.482, 23.365], [3.224, 4.234, 23.793], [6.657, 9.673, 18.119], [5.666, 4.232, 23.738], [9.623, 9.482, 23.368], [6.774, 0.798, 20.155], [9.62, 5.982, 23.365], [0.419, 0.734, 23.737], [8.036, 4.098, 18.134], [1.784, 4.233, 22.264], [2.897, 9.484, 21.978], [2.812, 0.775, 18.294], [5.619, 5.982, 21.781], [6.592, 4.208, 15.676], [9.255, 9.673, 18.008], [1.497, 4.227, 20.2], [8.477, 0.735, 23.792], [4.371, 9.483, 23.367], [7.034, 0.733, 22.267], [6.809, 4.15, 20.056], [0.152, 9.5, 19.531], [7.714, 0.731, 13.73], [6.706, 2.407, 18.029], [2.894, 2.484, 21.979], [2.898, 5.982, 21.978], [5.445, 2.519, 19.688], [5.667, 0.735, 23.74], [1.783, 0.732, 22.263], [2.832, 7.675, 18.336], [5.768, 8.01, 12.683], [8.146, 9.484, 21.984], [1.785, 7.733, 22.264], [4.085, 3.558, 14.58], [8.476, 7.73, 23.792], [0.418, 7.734, 23.736], [7.033, 4.233, 22.264], [9.578, 7.569, 19.441], [8.052, 0.72, 18.547], [0.123, 2.44, 19.623], [10.006, 6.769, 14.883], [7.898, 7.885, 18.107], [6.925, 5.878, 18.139], [5.211, 2.391, 16.082], [6.92, 6.922, 14.795], [1.526, 9.567, 18.039], [3.332, 0.906, 16.356], [8.376, 5.117, 14.887], [2.441, 7.435, 16.223], [9.352, 4.89, 16.778], [1.693, 1.52, 13.131], [1.046, 5.792, 15.838], [10.213, 8.14, 13.258], [3.05, 3.127, 12.724], [6.703, 1.089, 15.266], [2.767, 9.532, 15.487], [1.396, 5.762, 18.083], [1.449, 4.679, 13.5], [5.285, 5.293, 14.171], [1.874, 0.241, 10.228]]}, "structure_after_r2SCAN": {"cell_angstrom": [10.5, 10.5, 29.0], "elements": "Si O Si O O Si Si O Si O O O O Si O Si O O O O Si O Si O O Si Si Si O O O O Si O O Si O O O Si O O O Si O Si O O O O O O O Si Si O O O O O O O Si Si Si O Si O O Si O O O Hf O O O Hf Hf O Hf O O O O O O O O O O Hf O O O Hf O O O Hf O O O O O Hf O O O Hf O Hf O Hf Hf O Hf O O O O O Hf Hf O Hf Hf O O O Hf O Hf Hf O O Hf O O O Hf O Hf Hf O Tb O Tb O O O Tb O O O Y Tb Tb O Tb O O Y O", "tags": "00001100011011111111101000011110101011010100110101001100111000000000110012211121221212212221111111212211222122122122121112221111221221122122211111111111111111111111", "positions_angstrom": [[4.75, 7.036, 8.554], [2.42, 5.132, 5.808], [0.911, 1.338, 6.073], [9.968, 1.146, 5.304], [10.073, 0.976, 14.12], [7.109, 5.483, 9.17], [4.015, 5.354, 6.186], [6.361, 6.863, 8.764], [9.177, 10.267, 5.737], [8.522, 6.823, 12.564], [4.424, 9.292, 10.639], [8.077, 5.046, 7.907], [5.082, 2.119, 11.866], [3.316, 9.934, 9.626], [5.87, 4.662, 9.896], [7.367, 7.688, 13.374], [3.201, 4.375, 10.062], [0.749, 6.496, 11.941], [4.28, 0.585, 8.91], [0.067, 8.656, 9.814], [1.774, 4.694, 9.337], [4.184, 5.686, 7.795], [0.438, 10.148, 10.431], [8.884, 2.545, 8.019], [4.571, 6.675, 5.398], [6.017, 2.934, 6.161], [1.333, 4.062, 6.402], [6.456, 1.472, 11.439], [0.086, 10.083, 12.028], [6.979, 4.86, 12.793], [2.466, 8.64, 8.984], [9.097, 10.41, 7.377], [0.538, 4.918, 11.98], [2.568, 8.235, 5.417], [4.345, 5.107, 12.209], [8.727, 3.839, 7.046], [1.294, 9.456, 14.14], [6.759, 1.317, 9.83], [7.56, 3.459, 5.956], [8.18, 5.333, 11.913], [10.188, 4.301, 6.408], [7.801, 1.974, 12.151], [1.618, 2.688, 5.567], [0.97, 7.788, 8.77], [1.255, 6.223, 8.99], [0.864, 0.346, 13.395], [4.386, 8.223, 7.494], [9.874, 0.702, 9.793], [6.209, 0.022, 7.413], [6.469, -0.115, 11.982], [0.701, 8.116, 7.235], [10.209, 9.089, 5.217], [0.756, 4.187, 10.513], [5.254, 9.251, 12.029], [6.171, 10.5, 5.783], [0.667, 1.459, 7.673], [8.218, 5.586, 10.336], [4.291, 9.43, 13.238], [4.212, 6.76, 10.063], [5.818, 1.536, 5.322], [7.659, 10.104, 5.207], [1.819, 3.884, 7.923], [4.148, 8.184, 5.871], [5.887, 1.155, 8.523], [1.2, 8.951, 5.931], [4.926, 4.071, 5.768], [9.696, 1.158, 8.263], [5.078, 9.391, 5.282], [9.5, 4.516, 12.429], [4.488, 5.241, 10.626], [1.77, 10.483, 5.943], [5.759, 2.565, 7.732], [5.051, 8.787, 17.317], [5.538, 1.888, 22.621], [1.538, 8.892, 21.033], [5.434, 3.699, 19.213], [5.446, 0.149, 19.059], [6.514, 8.837, 18.864], [8.204, 7.138, 21.519], [5.077, 5.341, 17.271], [5.54, 5.387, 22.62], [4.395, 0.139, 23.043], [10.623, 0.086, 19.284], [6.837, 7.137, 22.991], [5.171, 2.041, 17.386], [1.54, 5.39, 21.033], [6.788, 8.891, 21.035], [10.677, 3.772, 18.913], [1.585, 3.638, 22.988], [9.314, 1.888, 21.23], [9.316, 5.388, 21.228], [3.946, 3.653, 17.844], [7.91, 7.134, 19.267], [8.342, 8.955, 13.647], [5.417, 7.056, 19.069], [6.656, 5.405, 18.825], [10.393, 1.744, 17.423], [2.685, 1.971, 17.536], [9.644, 3.638, 23.041], [1.348, 5.405, 19.026], [6.785, 1.889, 21.034], [4.396, 7.139, 23.042], [2.625, 0.1, 19.331], [2.711, 7.089, 19.302], [1.535, 1.887, 21.03], [10.789, 1.887, 22.618], [4.393, 3.639, 23.046], [7.806, 9.099, 17.352], [6.835, 3.637, 22.99], [10.792, 8.887, 22.621], [7.932, 0.181, 19.423], [10.789, 5.387, 22.618], [1.588, 0.139, 22.99], [9.192, 3.425, 17.588], [2.953, 3.638, 21.517], [4.066, 8.889, 21.231], [3.936, 0.165, 17.69], [6.788, 5.388, 21.033], [6.548, 3.932, 15.23], [10.421, 9.148, 17.241], [2.708, 3.688, 19.443], [9.646, 0.14, 23.045], [5.54, 8.889, 22.62], [8.203, 0.138, 21.52], [7.96, 3.641, 19.345], [1.239, 8.888, 18.802], [8.298, 0.496, 13.413], [7.865, 1.864, 17.388], [4.063, 1.889, 21.232], [4.067, 5.387, 21.231], [6.566, 1.919, 18.946], [6.836, 0.14, 22.992], [2.952, 0.138, 21.516], [3.958, 7.101, 17.606], [6.157, 7.898, 12.317], [9.315, 8.889, 21.237], [2.954, 7.138, 21.517], [3.789, 3.617, 14.658], [9.646, 7.136, 23.045], [1.587, 7.14, 22.989], [8.202, 3.638, 21.517], [10.723, 6.981, 18.63], [9.175, 0.141, 17.815], [1.269, 1.837, 18.918], [10.292, 6.634, 15.094], [9.118, 7.344, 17.161], [8.077, 5.254, 17.222], [5.485, 1.996, 15.198], [6.995, 6.87, 14.707], [2.604, 8.89, 17.318], [4.032, 0.357, 15.708], [8.366, 4.917, 14.789], [3.49, 6.774, 15.429], [10.135, 4.062, 15.906], [2.02, 1.304, 12.967], [1.488, 5.126, 15.272], [10.424, 7.906, 13.305], [3.218, 3.036, 12.599], [7.213, 0.806, 14.853], [3.248, 9.007, 15.0], [2.418, 5.157, 17.316], [1.465, 4.326, 13.156], [5.144, 5.368, 14.368], [1.975, 0.163, 10.273]]}, "notes_on_the_results": {"known_limit": "Where our DFT code holds a lanthanide's 4f shell in the core, it uses pslibrary's PAW files with an added f projector. That projector was set by agreement with VASP, so a repeat in VASP isn't wholly independent. "}, "run_times": ["melt and quench of 2 cells with the learned potential PET-MAD, 64 runs (164 atoms): 2,499 to 4,549 s each on 4 vCPUs (AMD EPYC, Intel Xeon).", "r²SCAN relaxation in our DFT code, 127 runs (164 atoms): 147 to 1,082 s each on 16 vCPUs (AMD EPYC, Intel Xeon).", "HSE06 single point in our DFT code, 4 runs (164 atoms): 562 to 1,181 s each on 16 vCPUs (AMD EPYC, Intel Xeon)."]}